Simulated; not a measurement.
{"formula": "Sr2HfCl8", "space_group": "C2/m", "property": "Bader charges", "method": {"name": "r²SCAN+rVV10, with Bader's analysis of the density", "program": "our DFT code", "known_error": "In our tests on over 100 crystals, our DFT code's and VASP's mean charges of an element differed by 0.01 e in the median, and by about 0.3 e at most, in perchlorates, where our DFT code's match a calculation with all the electrons."}, "notes": ["Sites are numbered by element in the order of the structure's list, and are given only where an element's atoms differ by 0.05 e or more.", "A Bader charge is not an oxidation state: in a salt it's usually smaller, and in an alloy it also counts how the atoms share the space.", "Our own script averages the atoms' charges, and gives any maximum of the density on a bond between two like atoms of a non-metal or metalloid to those atoms.", "The values leave out spin–orbit coupling.", "The remaining notes are on the crystal's structure and ground state.", "The gap of a halide in r²SCAN+rVV10 is typically 25 to 35% too narrow, by our tests."], "values": {"mean_charges_e": {"Sr": 1.66, "Hf": 2.5, "Cl": -0.73}, "charges_of_unlike_sites_e": {"Cl1": -0.68, "Cl2": -0.81, "Cl3": -0.71}, "mean_basin_volumes_Å3": {"Sr": 19.0, "Hf": 11.3, "Cl": 32.2}}, "structure": {"cell": {"a": 11.873, "b": 9.244, "c": 5.817, "beta": 101.15}, "sites": [["Sr", "4i", 0.3477, 0, 0.1678], ["Hf", "2a", 0, 0, 0], ["Cl", "4i", 0.1369, 0, 0.3648], ["Cl", "4i", 0.4059, 0, 0.7025], ["Cl", "8j", 0.1206, 0.1824, 0.8564]], "relaxed_in": "r²SCAN+rVV10", "starting_structure": "a calculated one from the Alexandria database"}, "ground_state": {"method": "r²SCAN+rVV10", "program": "our DFT code", "energy_above_hull_meV_per_atom": 41, "magnetic_order": "none"}, "notes_on_the_results": {"notes": ["The basins leave out 2% of the cell, where the density is under 0.001 electrons per bohr³."]}, "run_times": {"this_property": ["Our DFT code, r²SCAN+rVV10 single point with Bader charges (11 atoms, 147 k-points): 15 s on 16 vCPUs (Intel Xeon)."]}}